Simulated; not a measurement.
{"formula": "Rb3CaCe2S6", "space_group": "C2/m", "property": "magnetic ground state among collinear orders", "method": {"name": "r²SCAN+rVV10", "program": "dft", "known_error": "On compounds of Ce, Yb and the actinides in our tests, it told rightly whether a magnet has a net moment or is an antiferromagnet in 29 of 41, and gave moments to 30 of 43 that have no magnetic order. Its competing phases and elements may have used any of our builds. Put on one zero, their energies agreed within 0.13 meV per atom in nine of ten, but about one magnetic run in fifty ended in another state."}, "notes": ["The moments are spins alone, and a site's is that within a sphere whose radius is about 0.4 of its atom's shortest bond.", "r²SCAN leaves the 4f electron of trivalent Ce at the Fermi level, which can make an insulator a metal. A partly filled 4f shell has several states in r²SCAN, and a calculation can end in one that is up to 0.1 eV per atom above the lowest.", "r²SCAN+rVV10 can give a metal moments that are too large, or that the real one lacks, and can choose the wrong order.", "The moment on Ce is the spin alone, without the orbital moment, which opposes the spin and is usually larger."], "caution": "Some of these results are doubtful; see the notes after them.", "structure": {"cell": {"a": 7.215, "b": 12.488, "c": 7.947, "beta": 107.58}, "sites": [["Rb", "2a", 0, 0, 0], ["Rb", "4g", 0, 0.337, 0], ["Ca", "2d", 0, 0.5, 0.5], ["Ce", "4h", 0, 0.1671, 0.5], ["S", "4i", 0.2236, 0, 0.6948], ["S", "8j", 0.2362, 0.3289, 0.6963]], "relaxed_in": "r²SCAN+rVV10", "starting_structure": "a calculated one from the Alexandria database"}, "values": {"magnetic_order": "antiferromagnetic", "kind_of_order_is_decided_in_this_method": false, "net_moment_μB_per_formula_unit": 0.0, "site_moments_μB": {"Ce": [0.56, -0.56]}, "list_of_orders": [{"order": "the ground state's order (spins opposed in 1/3 of the Ce–Ce pairs at 4.16 Å and half at 7.95 Å)", "energy_meV_per_magnetic_atom": -65}, {"order": "spins opposed in 1/3 of the Ce–Ce pairs at 4.16 Å and all at 7.95 Å", "energy_meV_per_magnetic_atom": -65}, {"order": "spins opposed in 2/3 of the Ce–Ce pairs at 4.16 Å and all at 7.95 Å", "energy_meV_per_magnetic_atom": -64}, {"order": "spins opposed in 2/3 of the Ce–Ce pairs at 4.16 Å and half at 7.95 Å", "energy_meV_per_magnetic_atom": -64}, {"order": "spins opposed in all of the Ce–Ce pairs at 4.16 Å and all at 7.95 Å", "energy_meV_per_magnetic_atom": -62}, {"order": "parallel spins", "energy_meV_per_magnetic_atom": 0}]}, "ground_state": {"method": "r²SCAN+rVV10", "program": "dft", "energy_above_hull_meV_per_atom": 0}, "notes_on_the_results": {"notes": ["By their coarse meshes of k-points, the list's energies can be several meV off.", "The magnetic order is undecided, since the lowest states are too close to rank with confidence. One of them has a net moment of 1.0 μB per formula unit, and the values are for another. Spins are opposed in 1/3 of the Ce–Ce pairs at 4.16 Å. The spins form (110) layers 2.0 to 4.0 Å apart, two up and two down.", "No state is clearly lower than this one, of those found from 12 collinear starts. The list's distances and energies, per Ce, are from rougher runs with fewer k-points, on the structure relaxed from parallel spins. With the full k-points, and relaxed only where that promised a gain, this state lies 65 meV per Ce below parallel spins. Relaxing this order promised next to no gain, so its structure is the one to which the parallel start relaxed. The list leaves out further states, from −63 up.", "In our runs on such 4f spins, the parallel order and the best opposed one mostly lie within a few meV, so a difference this large probably comes from another filling of the 4f orbitals. So the order is in doubt.", "The ground state's Fermi level lies less than 0.1 eV above a gap of about 1.3 eV, with 2 electrons between them for every 24 atoms, and less than 0.1 eV below a gap of about 0.6 eV, with 2 holes between them for every 24 atoms."]}}